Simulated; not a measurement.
{"formula": "BaPd2S3", "space_group": "P4_12_12", "property": "electric field gradients and quadrupole couplings", "method": {"name": "r²SCAN", "program": "dft", "known_error": "In our tests on 74 crystals, 83 quadrupole couplings of various elements lay typically 10% from the measured ones, and within 25% four times in five, though small ones can be far off."}, "notes": ["The gradients are for atoms at rest. Vzz is the tensor's principal value of largest size. A coupling is the size of eQVzz/h, for the isotope's tabulated quadrupole moment Q (Stone, IAEA, INDC(NDS)-0833, 2021). A site's number counts its element's sites in the structure's order."], "caution": "Some of these results are doubtful; see the notes after them.", "structure": {"cell": {"a": 6.755, "c": 12.565}, "sites": [["Ba", "4a", 0.1934, 0.1934, 0], ["Pd", "8b", 0.0018, 0.2507, 0.3747], ["S", "4a", 0.749, 0.749, 0], ["S", "8b", 0.1832, 0.2522, 0.7499]], "relaxed_in": "r²SCAN", "starting_structure": "a guess, made by putting other elements into a known structure and scaling its cell"}, "values": {"sites": {"Ba": {"Vzz_1e21_V_per_m2": -3.73, "asymmetry": 0.95, "isotope": "137Ba", "quadrupole_coupling_size_MHz": 21.3, "highest_NQR_line_MHz": 12.1}, "Pd": {"Vzz_1e21_V_per_m2": null}, "S1": {"Vzz_1e21_V_per_m2": 3.71, "asymmetry": 0.11, "Vzz_axis": "along c", "isotope": "33S", "quadrupole_coupling_size_MHz": 6.23, "highest_NQR_line_MHz": 3.12}, "S2": {"Vzz_1e21_V_per_m2": -8.13, "asymmetry": 0.03, "Vzz_axis": "at 87° to its shortest bond (to Pd)", "isotope": "33S", "quadrupole_coupling_size_MHz": 13.7, "highest_NQR_line_MHz": 6.83}}}, "ground_state": {"method": "r²SCAN", "program": "dft", "energy_above_hull_meV_per_atom": 18, "magnetic_order": "none"}, "notes_on_the_results": {"notes": ["In 10²¹ V/m², Vzz comes out as −3.36 (asymmetry 0.78) at Pd. That isn't given as a value, since it's what is left of large parts that cancel, on which our codes have disagreed.", "By Löwdin's projections, S1's p orbital along the axis of Vzz holds 1.43 electrons, and the two across it 1.52 each on average; S2's p orbital along the axis of Vzz holds 1.72 electrons, and the two across it 1.50 each on average. These counts move charge from anions to cations, so they compare only between sites with like neighbours, and to about 0.03 electron. In our tests such counts followed large changes of a gradient, but not always those of about 10%.", "Where the asymmetry is near 1, Vzz's sign and axis say little.", "The remaining notes are on the crystal's structure and ground state.", "At its size, the gap in r²SCAN is typically 20 to 40% too narrow, by our tests, and can be under half the real one."]}, "run_times": {"this_property": ["r²SCAN single point with electric field gradients (24 atoms, 64 k-points): 54 s on 4 vCPUs (Intel Xeon).", "r²SCAN single point (24 atoms, 64 k-points): 43 s on 4 vCPUs (Intel Xeon).", "Together these used 6.5 vCPU-minutes."]}}